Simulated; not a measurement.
{"formula": "AgNbO3", "space_group": "Pbcm", "property": "effective masses", "method": {"name": "r²SCAN without spin–orbit coupling or phonons, as the bare bands' conductivity masses, averaged over each edge's carriers at 300 K", "program": "The DFT code and BoltzTraP2 26.3.1", "known_error": "We have no test on bands as narrow as its holes', whose masses depend strongly on the functional, and whose real carriers often hop as small polarons, while in our tests the electrons' masses of 12 semiconductors were 8% off HSE06's."}, "notes": ["A carrier's mass is the harmonic mean over directions.", "The distance to the next band is the least at one k-point, among the states within 0.1 eV of the edge.", "Coordinates of k are in the reciprocal axes of the conventional cell.", "The remaining notes are on the crystal's structure and ground state.", "A real form can lie above another if it is made at high pressure or temperature. DFT can also misrank two forms, as r²SCAN puts rutile above anatase, and hcp Co above bcc.", "r²SCAN puts Cu's and Ag's filled d levels too high, so such a compound's gap is typically 0.8 to 1.5 eV too narrow, and can close."], "caution": "Some of these results are doubtful; see the notes after them.", "structure": {"cell": {"a": 5.575, "b": 5.639, "c": 15.579}, "sites": [["Ag", "4c", 0.2414, 0.25, 0], ["Ag", "4d", 0.2377, 0.2201, 0.25], ["Nb", "8e", 0.2565, 0.7182, 0.125], ["O", "4c", 0.8088, 0.25, 0], ["O", "4d", 0.3052, 0.7714, 0.25], ["O", "8e", 0.0415, 0.034, 0.6398], ["O", "8e", 0.461, 0.0413, 0.1102]], "relaxed_in": "r²SCAN", "starting_structure": "a measured one from the Crystallography Open Database"}, "values": {"electron_mass_mₑ": 0.64, "electron_masses_by_direction_mₑ": {"along c": 0.39, "along b": 0.87, "along a": 1.1}, "electron_density_of_states_mass_mₑ": 2.0, "effective_density_of_conduction_states_at_300_K_per_cm3": 7.1e+19, "conduction_bottom_at": "near k = (0.5, 0.48, 0)", "distance_to_the_next_conduction_band_eV": 0.0, "hole_mass_mₑ": 7.0, "hole_masses_by_direction_mₑ": {"along c": 5.0, "along b": 8.2, "along a": 9.3}, "hole_density_of_states_mass_mₑ": 9.9, "effective_density_of_valence_states_at_300_K_per_cm3": 7.8e+20, "valence_top_at": "near k = (0.45, 0.15, 0)", "distance_to_the_next_valence_band_eV": 0.0}, "ground_state": {"method": "r²SCAN", "program": "dft", "energy_above_hull_meV_per_atom": 15, "magnetic_order": "none"}, "notes_on_the_results": {"notes": ["A check of the slopes at some points suggests that the interpolation makes the holes about 12% too heavy.", "The remaining notes are on the crystal's structure and ground state.", "The crystal lies 15 meV per atom above another structure of this formula, one built by analogy in space group C2/m."]}, "run_times": {"this_property": ["r²SCAN single point with band energies, 6 runs (40 atoms, 18 k-points): from 16 s (bands at 33 k-points) to 2.5 min (bands at 320 k-points) on 16 vCPUs (AMD EPYC), summing to 8.1 min.", "r²SCAN single point with band energies (40 atoms, 18 k-points, bands at 2 k-points): 16 s on 4 vCPUs (AMD EPYC).", "BoltzTraP2, band interpolation and Boltzmann transport (40 atoms, 21 bands, 690 irreducible k-points): 21 s on 4 vCPUs (Intel Xeon).", "Together these used 2.2 vCPU-hours."]}}